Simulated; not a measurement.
{"formula": "Mg2SnF6", "space_group": "P-31m", "property": "electric field gradients and quadrupole couplings", "method": {"name": "r²SCAN", "program": "dft", "known_error": "In our tests on 74 crystals, 83 quadrupole couplings of various elements lay typically 10% from the measured ones, and within 25% four times in five, though small ones can be far off."}, "notes": ["The gradients are for atoms at rest. Vzz is the tensor's principal value of largest size. A coupling is the size of eQVzz/h, for the isotope's tabulated quadrupole moment Q (Stone, IAEA, INDC(NDS)-0833, 2021).", "Spin–orbit coupling is left out, which can move the gradients at and beside Sn. In our tests it moved some heavy elements' by next to nothing, and Bi's in Bi₂Se₃ by over half.", "The remaining notes are on the crystal's structure and ground state.", "The gap of a halide in r²SCAN is typically 25 to 35% too narrow, by our tests."], "structure": {"cell": {"a": 5.255, "c": 5.095}, "sites": [["Mg", "2c", "1/3", "2/3", 0], ["Sn", "1b", 0, 0, 0.5], ["F", "6k", 0.3669, 0, 0.2109]], "relaxed_in": "r²SCAN", "starting_structure": "a calculated one from the Alexandria database"}, "values": {"sites": {"Mg": {"Vzz_1e21_V_per_m2": 0.4, "asymmetry": 0.0, "Vzz_axis": "along c", "isotope": "25Mg", "quadrupole_coupling_size_MHz": 1.94, "highest_NQR_line_MHz": 0.581}, "Sn": {"Vzz_1e21_V_per_m2": -2.05, "asymmetry": 0.0}, "F": {"Vzz_1e21_V_per_m2": -3.87, "asymmetry": 0.51}}}, "ground_state": {"method": "r²SCAN", "program": "dft", "energy_above_hull_meV_per_atom": 64, "magnetic_order": "none"}, "run_times": {"this_property": ["r²SCAN single point with electric field gradients (9 atoms, 392 k-points): 7 s on 4 vCPUs (AMD EPYC)."]}}